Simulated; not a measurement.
{"formula": "Mn3PdN", "space_group": "Pm-3m", "property": "optical response and colour of a metal", "method": {"name": "r²SCAN", "program": "dft", "known_error": "In our tests on 21 metals, its reflectance near 633 nm missed the measured one by 4 percentage points in the median, but by 19 to 28 in copper, TiN and AuAl₂, and in an earlier test by 38 in VN."}, "notes": ["The spectrum is that of independent particles, without local fields or spin–orbit coupling. The free electrons' damping isn't calculated, but taken as 0.1 eV. The transitions between bands are smeared by 0.1 eV, and their lifetimes, which would smooth peaks and dips, are left out.", "A reflectance is a flat surface's at normal incidence, and the colour is that of its mirror reflection in daylight. They and ε are means over polarisations. The film is free-standing and has that mean ε, and the sunlight is AM1.5G. The sphere is far smaller than the wavelength, and a value for a range is a mean over photon energy. The dip is the lowest clear local minimum from 390 to 750 nm, and its place is only rough.", "These are the figures of the magnetic order that is given, and can change much with that order. The plasma energy and colour can be far off if the moments are false. Its magnetic order, with its orbitals, has less symmetry than the structure, and so adds to any difference between polarisations. Domains, or warmth, would average that part out.", "The lowest plasmon is taken as the first energy at which ε₁ rises through zero with an ε₂ under 2, or under 5 if that zero is sharp. The strongest peak of energy loss can lie far higher. Over 8 eV ε₁ often grazes zero, so the plasmon can be many eV wide, and another zero could have counted. Its energy hasn't been tested against measurement.", "The remaining notes are on the crystal's structure and ground state.", "r²SCAN can give a metal moments that are too large, or that the real one lacks, and can choose the wrong order.", "r²SCAN's large moments on Mn made several metals' volumes over 5% too large in our tests."], "caution": "The crystal's structure or ground state is in some doubt; see the notes after the results.", "values": {"unscreened_plasma_energy_of_free_electrons_eV": 3.12, "polarisation_of_plasmon_and_onset": "in the direction in which the crystal conducts best", "lowest_plasmon_eV": 10.83, "interband_onset_eV": null, "reflectance_percent": {"450 nm": 41, "550 nm": 47, "633 nm": 46, "650 nm": 46}, "permittivity_at_633_nm": {"ε1": 3.9, "ε2": 16}, "dip_in_reflectance": {"wavelength_nm": 480, "reflectance_percent": 40}, "interband_ε2": {"0.5 eV": 45, "0.75 eV": 26, "1 eV": 27, "1.25 eV": 26, "1.5 eV": 17, "2 eV": 15, "3 eV": 14, "5 eV": 7.2}, "colour_CIELAB": {"L*": 73, "a*": -1, "b*": 5, "C*": 5}, "sunlight_absorbed_by_an_opaque_piece_percent": 49, "daylight_through_a_10_nm_film_percent": 30, "width_of_hyperbolic_range_eV": null, "absorption_of_a_small_sphere_in_water_um2_per_um3": {"400 to 700 nm": 15, "700 to 1350 nm": 6.6}, "mean_interband_ε2_from_800_to_2500_nm": 28}, "structure": {"cell": {"a": 3.979}, "sites": [["Mn", "3c", 0, 0.5, 0.5], ["Pd", "1a", 0, 0, 0], ["N", "1b", 0.5, 0.5, 0.5]], "relaxed_in": "r²SCAN", "starting_structure": "a measured one from the Crystallography Open Database"}, "ground_state": {"method": "r²SCAN", "program": "dft", "energy_above_hull_meV_per_atom": 0, "magnetic_order": "antiferromagnetic"}, "notes_on_the_results": {"notes": ["The free electrons' plasma energy is 3.12 eV (3.4 along a, 3.4 along b and 2.6 along c). The plasmon is given for light polarised in the direction in which the crystal conducts best. That polarisation's ε₁ first rises through zero at 0.90 eV, but with an ε₂ of 25 that is too damped to count as a plasmon. The lowest zero that is sharp, or has little loss, is the plasmon at 10.83 eV.", "For light polarised in the direction in which the crystal conducts best, the ε₂ of the transitions between bands is already over 1 at 0.3 eV, the lowest energy that is looked at, so no onset is given. A clear window, in which it stays under 1 just above the plasmon, is looked for only where the plasmon lies under 5 eV.", "At 633 nm, depending on the polarisation, the reflectance runs from 43 to 47%, a contrast of 4 points.", "The absorption of a small sphere of it in water has no strong, clear peak between 0.5 and 5 eV, but rises to 69 μm² per μm³ by 5 eV. The sphere's plasmon needs ε₁ near −3.5 and a small ε₂.", "From 0.38 eV to 0.90 eV, ε₁ is negative for one polarisation and positive for another, and that is the widest of several such stretches. But to count as hyperbolic it has to be larger in size than ε₂ in both, and no such range is 0.05 eV wide. Within that stretch it comes nearest at 0.79 eV, where ε is −9.1 + 25i along a and 11 + 29i along c.", "The order of its spins splits polarisations that the structure makes alike, so its contrast between polarisations and any hyperbolic range may owe something to that order, and aren't given as values.", "The remaining notes are on the crystal's structure and ground state.", "In its magnetic order, a distortion strains the crystal by up to 1.2% and shifts atoms by up to 0.05 Å, which is averaged out in the structure that is given."]}, "run_times": {"this_property": ["r²SCAN single point with independent-particle optics (10 atoms, 720 k-points, 81 empty bands, spin-polarised): 77 min on 4 vCPUs (AMD EPYC)."]}}